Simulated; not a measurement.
{"formula": "Rb3P6N11", "space_group": "P4_132", "property": "phonon spectrum", "method": {"name": "harmonic phonons by finite displacements in r²SCAN", "program": "The DFT code for the forces and phonopy 4.13 for the interpolation, with our own scripts for the force constants and sums", "known_error": "In our tests of r²SCAN on insulators without moments, the highest optical frequency at Γ, without any longitudinal shift, was typically 1.3% from the measured one (91 crystals) and the entropy at 298 K 1.2% (62), with nine in ten within about 6 and 4%, but one soft polar mode was 30% too low."}, "notes": ["The force constants are from frozen waves at 4 distinct wavevectors, on a superlattice that is at least 21 Å across.", "The LO–TO splitting is from Born charges and ε∞ found by perturbation theory with r²SCAN.", "The sums over the modes are given whether or not the crystal survives to each temperature, and leave out anharmonicity and thermal expansion.", "An instability between the calculated wavevectors could be missed, as could a weak one to a uniform strain.", "The Debye temperature is that of a Debye spectrum with the same mean frequency, and can lie far from the usual one, which rests on the sound waves.", "The dispersion's lines are in the reciprocal axes of the conventional cell, and run from Γ up to the wave that doubles the primitive cell. A point with * is interpolated, which is least sure for the lowest branches, and can make a real mode imaginary. At ζ = 0 the longitudinal modes have their shift for that direction. Only the lowest and the highest modes are listed, and … stands for the rest.", "The remaining notes are on the crystal's structure and ground state.", "The gap in r²SCAN is typically 20 to 30% too narrow, by our tests."], "structure": {"cell": {"a": 10.525}, "sites": [["Rb", "4a", 0.375, 0.375, 0.375], ["Rb", "8c", 0.7619, 0.7619, 0.7619], ["P", "24e", 0.0405, 0.8206, 0.5475], ["N", "8c", 0.1994, 0.1994, 0.1994], ["N", "12d", 0.125, 0.1914, 0.4414], ["N", "24e", 0.0109, 0.3466, 0.2767]], "relaxed_in": "r²SCAN", "starting_structure": "a calculated one from the Materials Project"}, "values": {"has_imaginary_modes": false, "highest_frequency_cm-1": 1265, "optical_frequencies_at_gamma_cm-1": [45, 45, 46, 46, 46, 50, 50, 50, 55, 64, 64, 64, 72, 76, 76, 76, 76, 77, 77, 77, 80, 80, 93, 93, 93, 95, 95, 95, 98, 98, 101, 101, 101, 113, 113, 113, 113, 141, 141, 141, 144, 144, 144, 167, 167, 167, 191, 191, 191, 217, 217, 218, 218, 218, 228, 228, 228, 232, 232, 261, 261, 261, 266, 269, 269, 269, 300, 300, 302, 316, 316, 316, 334, 334, 334, 341, 341, 345, 345, 345, 360, 360, 360, 364, 364, 364, 366, 366, 366, 370, 370, 370, 381, 400, 400, 400, 407, 407, 407, 414, 414, 414, 430, 430, 430, 445, 445, 445, 446, 446, 446, 462, 462, 462, 464, 464, 471, 471, 471, 471, 502, 504, 504, 504, 506, 506, 517, 528, 528, 528, 556, 556, 556, 565, 565, 565, 568, 572, 572, 572, 579, 579, 590, 590, 590, 637, 637, 637, 705, 706, 706, 732, 732, 732, 751, 751, 751, 764, 764, 764, 786, 786, 786, 798, 798, 798, 817, 821, 822, 822, 836, 836, 836, 857, 857, 857, 865, 865, 869, 869, 869, 876, 876, 876, 882, 884, 884, 884, 889, 889, 913, 913, 913, 918, 918, 918, 923, 923, 935, 935, 935, 991, 1003, 1003, 1003, 1005, 1005, 1005, 1059, 1059, 1061, 1061, 1061, 1111, 1111, 1113, 1113, 1113, 1117, 1193, 1193, 1193, 1198, 1198, 1198, 1213, 1217, 1217, 1229, 1229, 1229, 1238, 1238, 1238, 1264, 1264, 1264], "frequencies_at_zone_boundary_cm-1": {"X": [43, 43, 45, 45, 46, 46, 48, 48, 56, 56, 59, 59, 62, 62, 70, 70, 74, 74, 74, 74, 77, 77, 78, 78, 84, 84, 87, 87, 96, 96, 98, 98, 99, 99, 100, 100, 116, 116, 124, 124, 126, 126, 146, 146, 158, 158, 168, 168, 190, 190, 195, 195, 197, 197, 227, 227, 231, 231, 238, 238, 238, 238, 253, 253, 260, 260, 277, 277, 287, 287, 294, 294, 310, 310, 324, 324, 325, 325, 339, 339, 340, 340, 348, 348, 350, 350, 363, 363, 365, 365, 370, 370, 378, 378, 384, 384, 389, 389, 406, 406, 413, 413, 420, 420, 425, 425, 429, 429, 436, 436, 448, 448, 448, 448, 455, 455, 461, 461, 469, 469, 472, 472, 489, 489, 497, 497, 513, 513, 517, 517, 520, 520, 542, 542, 562, 562, 562, 562, 569, 569, 574, 574, 577, 577, 577, 577, 604, 604, 622, 622, 681, 681, 712, 712, 721, 721, 738, 738, 765, 765, 766, 766, 780, 780, 794, 794, 800, 800, 810, 810, 813, 813, 832, 832, 838, 838, 850, 850, 856, 856, 866, 866, 869, 869, 877, 877, 882, 882, 886, 886, 887, 887, 912, 912, 915, 915, 917, 917, 928, 928, 931, 931, 932, 932, 995, 995, 1003, 1003, 1015, 1015, 1020, 1020, 1060, 1060, 1063, 1063, 1111, 1111, 1114, 1114, 1167, 1167, 1189, 1189, 1197, 1197, 1205, 1205, 1216, 1216, 1220, 1220, 1227, 1227, 1245, 1245, 1255, 1255, 1262, 1262], "M": [45, 45, 46, 46, 47, 47, 48, 48, 52, 52, 54, 54, 63, 63, 67, 67, 74, 74, 75, 75, 75, 75, 77, 77, 87, 87, 92, 92, 96, 96, 96, 96, 102, 102, 102, 102, 115, 115, 117, 117, 147, 147, 154, 154, 161, 161, 178, 178, 181, 181, 191, 191, 213, 213, 214, 214, 236, 236, 244, 244, 249, 249, 251, 251, 265, 265, 271, 271, 283, 283, 294, 294, 299, 299, 317, 317, 332, 332, 334, 334, 339, 339, 346, 346, 346, 346, 355, 355, 357, 357, 376, 376, 380, 380, 388, 388, 391, 391, 399, 399, 418, 418, 424, 424, 426, 426, 428, 428, 435, 435, 447, 447, 450, 450, 450, 450, 457, 457, 468, 468, 480, 480, 491, 491, 501, 501, 502, 502, 522, 522, 523, 523, 541, 541, 556, 556, 562, 562, 566, 566, 573, 573, 574, 574, 585, 585, 599, 599, 634, 634, 675, 675, 715, 715, 723, 723, 730, 730, 755, 755, 782, 782, 792, 792, 795, 795, 804, 804, 805, 805, 814, 814, 816, 816, 835, 835, 855, 855, 859, 859, 864, 864, 865, 865, 876, 876, 883, 883, 884, 884, 887, 887, 909, 909, 920, 920, 921, 921, 922, 922, 930, 930, 935, 935, 994, 994, 1000, 1000, 1022, 1022, 1022, 1022, 1033, 1033, 1062, 1062, 1113, 1113, 1158, 1158, 1161, 1161, 1182, 1182, 1197, 1197, 1203, 1203, 1216, 1216, 1223, 1223, 1233, 1233, 1241, 1241, 1252, 1252, 1256, 1256], "R": [46, 46, 46, 46, 47, 47, 47, 47, 63, 63, 63, 63, 64, 64, 64, 64, 74, 74, 74, 74, 81, 81, 81, 81, 82, 82, 82, 82, 97, 97, 97, 97, 103, 103, 103, 103, 129, 129, 129, 129, 130, 130, 130, 130, 172, 172, 172, 172, 202, 202, 202, 202, 225, 225, 225, 225, 236, 236, 236, 236, 256, 256, 256, 256, 257, 257, 257, 257, 289, 289, 289, 289, 305, 305, 305, 305, 332, 332, 332, 332, 334, 334, 334, 334, 353, 353, 353, 353, 356, 356, 356, 356, 390, 390, 390, 390, 407, 407, 407, 407, 418, 418, 418, 418, 419, 419, 419, 419, 442, 442, 442, 442, 449, 449, 449, 449, 465, 465, 465, 465, 480, 480, 480, 480, 508, 508, 508, 508, 521, 521, 521, 521, 548, 548, 548, 548, 561, 561, 561, 561, 576, 576, 576, 576, 588, 588, 588, 588, 661, 661, 661, 661, 707, 707, 707, 707, 757, 757, 757, 757, 784, 784, 784, 784, 801, 801, 801, 801, 806, 806, 806, 806, 827, 827, 827, 827, 855, 855, 855, 855, 868, 868, 868, 868, 879, 879, 879, 879, 885, 885, 885, 885, 911, 911, 911, 911, 926, 926, 926, 926, 931, 931, 931, 931, 996, 996, 996, 996, 1024, 1024, 1024, 1024, 1036, 1036, 1036, 1036, 1156, 1156, 1156, 1156, 1167, 1167, 1167, 1167, 1197, 1197, 1197, 1197, 1228, 1228, 1228, 1228, 1233, 1233, 1233, 1233, 1248, 1248, 1248, 1248]}, "dispersion_cm-1": {"(ζ, 0, 0)": {"ζ = 0": [0, 0, 0, 45, 45, 46, 46, 46, 50, 50, 52, 55, 63, 63, 64, 72, 75, 76, 76, 77, 77, 77, 79, 80, 80, 93, 93, 93, "…", 1217, 1217, 1229, 1229, 1229, 1238, 1238, 1258, 1264, 1264, 1264], "ζ = 1/4*": [30, 32, 43, 45, 46, 46, 46, 46, 51, 51, 53, 57, 62, 64, 65, 72, "…", 1247, 1257, 1259, 1261, 1265], "ζ = 1/2": [43, 43, 45, 45, 46, 46, 48, 48, 56, 56, 59, 59, 63, 63, 70, 70, 74, 74, 74, 74, 77, 77, 78, 78, 84, 84, 87, 87, 96, 96, "…", 1220, 1220, 1227, 1227, 1245, 1245, 1255, 1255, 1262, 1262]}, "(ζ, ζ, 0)": {"ζ = 0": [0, 0, 0, 45, 45, 46, 46, 46, 50, 50, 52, 55, 63, 63, 64, 72, 75, 76, 76, 77, 77, 77, 79, 80, 80, 93, 93, 93, "…", 1217, 1217, 1229, 1229, 1229, 1238, 1238, 1258, 1264, 1264, 1264], "ζ = 1/4*": [37, 38, 45, 46, 46, 46, 46, 49, 50, 52, 59, 59, 60, 65, 67, 72, "…", 1248, 1252, 1257, 1259, 1263], "ζ = 1/2": [45, 45, 46, 46, 47, 47, 48, 48, 52, 52, 54, 54, 63, 63, 67, 67, 74, 74, 75, 75, 75, 75, 77, 77, 87, 87, 92, 92, 96, 96, "…", 1223, 1223, 1233, 1233, 1241, 1241, 1252, 1252, 1256, 1256]}, "(ζ, ζ, ζ)": {"ζ = 0": [0, 0, 0, 45, 45, 46, 46, 46, 50, 50, 52, 55, 63, 63, 64, 72, 75, 76, 76, 77, 77, 77, 79, 80, 80, 93, 93, 93, "…", 1217, 1217, 1229, 1229, 1229, 1238, 1238, 1258, 1264, 1264, 1264], "ζ = 1/4*": [43, 44, 46, 46, 46, 46, 46, 49, 55, 57, 57, 58, 62, 65, 69, 72, "…", 1237, 1249, 1249, 1252, 1260, 1260], "ζ = 1/2": [46, 46, 46, 46, 47, 47, 47, 47, 63, 63, 63, 63, 64, 64, 64, 64, 74, 74, 74, 74, 81, 81, 81, 81, 82, 82, 82, 82, 97, 97, 97, 97, 103, 103, 103, 103, 129, 129, 129, 129, 130, 130, 130, 130, 172, 172, 172, 172, 202, 202, 202, 202, 225, 225, 225, 225, 236, 236, 236, 236, "…", 1167, 1167, 1167, 1167, 1197, 1197, 1197, 1197, 1228, 1228, 1228, 1228, 1233, 1233, 1233, 1233, 1248, 1248, 1248, 1248]}}, "density_of_states": {"bin_width_cm-1": 100, "percent_of_modes": [14, 8, 8, 11, 11, 9, 2, 6, 10, 6, 4, 4, 6]}, "mean_frequency_cm-1": 548, "mean_frequency_by_element_cm-1": {"Rb": 80, "P": 583, "N": 656}, "debye_temperature_of_the_mean_frequency_K": 1051, "widest_gap_cm-1": 56, "branch_groups": [{"branches": 36, "range_cm-1": [0, 103], "kinetic_energy_percent": {"Rb": 90}}, {"branches": 96, "range_cm-1": [111, 528], "kinetic_energy_percent": {"N": 60, "P": 36}}, {"branches": 44, "range_cm-1": [535, 841], "kinetic_energy_percent": {"N": 57, "P": 43}}, {"branches": 16, "range_cm-1": [849, 889], "kinetic_energy_percent": {"N": 56, "P": 44}}, {"branches": 12, "range_cm-1": [908, 935], "kinetic_energy_percent": {"N": 84, "P": 16}}, {"branches": 12, "range_cm-1": [991, 1066], "kinetic_energy_percent": {"N": 75, "P": 25}}, {"branches": 24, "range_cm-1": [1111, 1265], "kinetic_energy_percent": {"N": 81, "P": 19}}], "zero_point_energy_meV_per_atom": 101.9, "vibrational_free_energy_meV_per_atom": {"50 K": 102, "100 K": 100, "200 K": 91, "298 K": 78, "600 K": 7, "1000 K": -137}, "vibrational_entropy_J_per_K_mol_atoms": {"50 K": 1.9, "100 K": 5.0, "200 K": 10.8, "298 K": 16.0, "600 K": 28.6, "1000 K": 39.9}, "isochoric_heat_capacity_J_per_K_mol_atoms": {"50 K": 3.2, "100 K": 6.0, "200 K": 11.0, "298 K": 14.8, "600 K": 20.9, "1000 K": 23.2}, "isochoric_specific_heat_at_298_K_J_per_g_K": 0.498, "mean_on_site_force_constant_N_per_m": {"Rb": 38, "P": 786, "N": 452}, "rms_displacement_along_one_axis_at_298_K_Å": {"Rb": 0.138, "P": 0.062, "N": 0.078}, "rms_displacement_along_one_axis_at_0_K_Å": {"Rb": 0.053, "P": 0.038, "N": 0.053}}, "ground_state": {"method": "r²SCAN", "program": "dft", "energy_above_hull_meV_per_atom": 0, "magnetic_order": "none"}, "notes_on_the_results": {"notes": ["The optical frequencies at Γ are without the shift of the longitudinal modes, which takes none above the highest.", "The zone's boundary is listed only where a wave doubles the cell. The softest mode there has 90% of its kinetic energy on Rb, and moves the atoms mostly across the wavevector. Rb moves furthest."]}, "run_times": {"this_property": ["r²SCAN single point, 95 runs: from 22 s (80 atoms, 16 k-points) to 1.9 min (160 atoms, 8 k-points) on 16 vCPUs, summing to 86 min.", "r²SCAN DFPT permittivity and Born charges with their ground state (80 atoms, 3×3×3 k-mesh, further k-points of its own for the field's response): 49 s on 16 vCPUs (AMD EPYC).", "phonopy, phonon spectrum and thermal properties from given force constants (80 atoms): 19 s on 4 vCPUs (Intel Xeon).", "phonopy, phonon density of states from given force constants (80 atoms): 3 s on 4 vCPUs (Intel Xeon).", "phonopy, phonon dispersion from given force constants (80 atoms): 6 s on 4 vCPUs (Intel Xeon).", "Together these used 23 vCPU-hours."]}}